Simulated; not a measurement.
{"formula": "NaIO4", "space_group": "I4_1/a", "property": "relaxed structure and ground state", "method": {"name": "HSEsol", "program": "dft", "in_general": "The crystal is relaxed with density functional theory in a plane-wave PAW code, using HSEsol, a hybrid of PBEsol with a quarter of exact exchange at short range, with spin. DFT starts from a learned potential's guess (PET-MAD or PET-OMat) where that lies near the starting structure, and from the starting structure too where the guess goes far. A few collinear magnetic orders are tried wherever a moment survives, and the relaxation keeps the starting symmetry unless such an order lowers it. All this is at 0 K, for perfectly ordered crystals, without zero-point energy, spin–orbit coupling, a Hubbard U or long-range dispersion forces. Here r²SCAN relaxes each crystal first and searches its magnetic orders. HSEsol then relaxes it again on a coarser k-mesh, and its energy is corrected to the usual mesh by the change that r²SCAN shows between the two. In HSE06, where we tested it, that leaves an error of about 2 meV per atom in an insulator, and up to 20 in a metal. Where both functionals give a crystal no moments and a gap of over 0.15 eV, and r²SCAN shows that the coarser mesh displaces its structure, that is corrected in the same way.", "caveats": ["HSEsol keeps HSE06's screening length, which HSE06's authors chose partly by its agreement with 13 solids' measured band gaps, and this crystal may have been among them."]}, "values": {"volume_Å3_per_atom": 13.64, "density_g_per_cm3": 4.34, "formation_energy_eV_per_atom": -0.612, "band_gap_eV": 4.03, "least_direct_gap_eV": 4.06, "magnetic_order": "none"}, "structure": {"origin_choice": 2, "cell": {"a": 5.301, "c": 11.655}, "sites": [["Na", "4a", 0, 0.25, 0.125], ["I", "4b", 0, 0.25, 0.625], ["O", "16f", 0.1537, 0.0174, 0.7072]], "relaxed_in": "HSEsol", "starting_structure": "a measured one from the Crystallography Open Database", "before_relaxation": {"space_group": "I4_1/a", "origin_choice": 2, "cell": {"a": 5.337, "c": 11.947}, "sites": [["Na", "4a", 0, 0.25, 0.125], ["I", "4b", 0, 0.25, 0.625], ["O", "16f", 0.1501, 0.0159, 0.7056]]}}, "measured": ["Measured at an unlisted temperature: a = 5.337 Å and c = 11.947 Å (Kálmán and Cruickshank, Acta Crystallographica B 26, 1782, 1970; COD 2106357). The relaxed volume is 3.8% smaller. In the measured cell, the relaxed fractional coordinates put every atom within 0.03 Å of its measured place."], "notes_on_the_results": {"notes": ["Relaxed NaIO₄: space group I4_1/a, 12 atoms in the primitive cell, 13.64 Å³ per atom, 4.34 g/cm³", "Neighbours: Na has 8 O (4 at 2.51 and 4 at 2.55 Å) [NaO₈ triangular dodecahedron]. I has 4 O at 1.76 Å [IO₄ tetrahedron, angles 107 to 114°]. O has 1 I at 1.76 Å and 2 Na at 2.51 and 2.55 Å. The shortest Na–Na distance is 3.94 Å.", "Formation energy: −0.612 eV per atom, from bcc Na (space group Im-3m), solid I₂ (space group Cmce) and O₂ molecules.", "Magnetism: no moments.", "r²SCAN had relaxed the crystal to 13.94 Å³ per atom.", "Band gap (HSEsol): 4.03 eV, indirect, from the zone-boundary point k = (0, 0, 1) to Γ. The least direct gap is 4.06 eV, at Γ. On this structure r²SCAN's gap is 2.85 eV, and its least direct gap is 2.87 eV. Here k is in the reciprocal axes of the conventional cell."]}, "run_times": {"this_calculation": ["r²SCAN single point, 4 runs (12 atoms): from 4 s (32 k-points) to 16 s (75 k-points, spin-polarised) on 4 vCPUs, summing to 32 s.", "r²SCAN relaxation (12 atoms, 75 k-points, 6 steps): 24 s on 4 vCPUs (Intel Xeon).", "HSEsol relaxation (12 atoms, 32 k-points, 5 steps): 65 s on 16 vCPUs (Intel Xeon).", "r²SCAN single point with band energies, 2 runs (12 atoms, 75 k-points): 5 s (bands at 36 k-points) and 7 s (bands at 81 k-points) on 4 vCPUs (AMD EPYC).", "HSEsol single point with band energies (12 atoms, 75 k-points, bands at 3 k-points): 48 s on 16 vCPUs (Intel Xeon).", "Together these used 35 vCPU-minutes."]}}